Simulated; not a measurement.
{"formula": "K3LiPd2O6", "space_group": "C2/m", "property": "Bader charges", "method": {"name": "r²SCAN, with Bader's analysis of the density", "program": "our DFT code", "known_error": "In our tests on over 100 crystals, our DFT code's and VASP's mean charges of an element differed by 0.01 e in the median, and by about 0.3 e at most, in perchlorates, where our DFT code's match a calculation with all the electrons."}, "notes": ["A Bader charge is not an oxidation state: in a salt it's usually smaller, and in an alloy it also counts how the atoms share the space.", "Our own script averages the atoms' charges, and gives any maximum of the density on a bond between two like atoms of a non-metal or metalloid to those atoms.", "The remaining notes are on the crystal's structure and ground state.", "In our tests on compounds of Rh, Ir, Pd, Pt or Au with oxygen or a halogen, the gap in r²SCAN was typically 30 to 50% narrower than HSE06's, which may itself be too wide."], "structure": {"cell": {"a": 5.429, "b": 9.418, "c": 6.12, "beta": 107.2}, "sites": [["K", "2a", 0, 0, 0], ["K", "4g", 0, 0.3399, 0], ["Li", "2d", 0, 0.5, 0.5], ["Pd", "4h", 0, 0.1668, 0.5], ["O", "4i", 0.2102, 0, 0.6734], ["O", "8j", 0.2336, 0.3253, 0.6765]], "relaxed_in": "r²SCAN", "starting_structure": "a calculated one from the Alexandria database"}, "values": {"mean_charges_e": {"K": 0.82, "Li": 0.9, "Pd": 1.42, "O": -1.03}, "mean_basin_volumes_Å3": {"K": 15.8, "Li": 3.1, "Pd": 11.7, "O": 12.6}}, "ground_state": {"method": "r²SCAN", "program": "our DFT code", "energy_above_hull_meV_per_atom": 6, "magnetic_order": "none"}, "run_times": {"this_property": ["Our DFT code, r²SCAN single point with Bader charges (12 atoms, 294 k-points): 27 s on 4 vCPUs (Intel Xeon)."]}}